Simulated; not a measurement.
{"formula": "Ti2CrRu", "space_group": "P4/mmm", "property": "electric field gradients and quadrupole couplings", "method": {"name": "r²SCAN", "program": "dft", "known_error": "In our tests on 74 crystals, none a known magnet or with a U, 83 quadrupole couplings lay typically 10% from the measured ones, but small ones can be far off, and in four salts with nearly degenerate d orbitals Fe's Mössbauer splittings were mostly 1.6 to 3 times too large."}, "notes": ["The gradients are for atoms at rest. Vzz is the tensor's principal value of largest size. A coupling is the size of eQVzz/h, for the isotope's tabulated quadrupole moment Q (Stone, IAEA, INDC(NDS)-0833, 2021).", "The gradients are those of the magnetic state, whose order, uneven filling of the orbitals or slight distortion can give a site a gradient or an asymmetry that the structure's symmetry forbids. Where it makes a site's atoms differ, the largest is given. An NQR line leaves out the hyperfine field of that order, which would split it.", "The remaining notes are on the crystal's structure and ground state.", "r²SCAN puts the magnetic metals Cr, Fe and Co too low in energy beside many of their compounds, so one that has been made can seem unstable, most of all where that element is among its competing phases.", "r²SCAN can give a metal moments that are too large, or that the real one lacks, and can choose the wrong order."], "caution": "Some of these results are doubtful; see the notes after them.", "structure": {"cell": {"a": 3.058, "c": 6.197}, "sites": [["Ti", "2g", 0, 0, 0.2531], ["Cr", "1c", 0.5, 0.5, 0], ["Ru", "1d", 0.5, 0.5, 0.5]], "relaxed_in": "r²SCAN", "starting_structure": "a calculated one from the Alexandria database"}, "values": {"sites": {"Ti": {"Vzz_1e21_V_per_m2": -0.3, "asymmetry": 0.0, "Vzz_axis": "along c", "isotope": "49Ti", "quadrupole_coupling_size_MHz": 1.82, "highest_NQR_line_MHz": 0.389}, "Cr": {"Vzz_1e21_V_per_m2": 1.59, "asymmetry": 0.0, "isotope": "53Cr", "quadrupole_coupling_size_MHz": 5.78, "highest_NQR_line_MHz": 2.89}, "Ru": {"Vzz_1e21_V_per_m2": -2.61, "asymmetry": 0.0, "isotope": "101Ru", "quadrupole_coupling_size_MHz": 29.0, "highest_NQR_line_MHz": 8.71}}}, "ground_state": {"method": "r²SCAN", "program": "dft", "energy_above_hull_meV_per_atom": 49, "magnetic_order": "ferromagnetic", "kind_of_order_is_decided_in_this_method": false}, "notes_on_the_results": {"notes": ["At Cr and Ru, a coarser mesh of k-points may change the gradient by up to a quarter, or by 0.04 × 10²¹ V/m² where it is small.", "The remaining notes are on the crystal's structure and ground state.", "The magnetic order is undecided, since the lowest states are too close to rank with confidence."]}, "run_times": {"this_property": ["r²SCAN single point with electric field gradients, 2 runs (4 atoms, spin-polarised): 58 s (6,498 k-points) and 2.0 min (16,848 k-points) on 16 vCPUs (Intel Xeon)."]}}